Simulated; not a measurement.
{"material": "amorphous SiO₂/largely crystalline HfO₂ with an oxide layer of Ba, at 10.9×10¹⁴ cations/cm²", "family": "thinner and thicker dipole layers between amorphous silica and largely crystalline hafnia", "design": {"dopant": "Ba", "codopant": null, "share": 50, "cations": 12}, "added_cations_1e14_per_cm2": {"Ba": 10.88}, "method": "Learned potentials made this structure. NEP89 quenched the two films, and PET-MAD relaxed them, and then, with every mass set to 25 u, melted the middle of the stack at 5000 K, held it at 3200 K for 4.5 ps, cooled it to 1400 K in 9 ps and then to 100 K, and relaxed it. r²SCAN at 500 eV (PAW, Γ point, dipole correction) then relaxed it for up to 12 steps, towards 0.12 eV/Å. Atoms tagged 0 stayed where the potentials put them, and those tagged 2 moved as one body. The undoped stacks' and crystalline oxides' values were calculated beforehand in the DFT code, with the same PAW files. A threshold shift is the vacuum step of a blank, which is the same stack with a layer of HfO₂, less this stack's. The blank's layer has as many cations as this one. What HSE06 adds to the blank is taken from a blank with eight. No cell was tested for whether bonds still join the silica to the hafnia.", "check_against_measurements": "At this dose the method failed its check. With La, Al and Y, mean shifts from the blank were 0.37 V off, where predicting no shift gives 0.29, though the three came out in the measured order. From the stack with no layer, which wasn't the check's zero, they were 0.20 V off. The measured values were interpolated or scaled from other doses, and the other elements and quantities are unchecked at this one. No measured shift was compared for Ba.", "limits": "There is no silicon channel, gate metal or fixed charge, and the layer was put at the interface by hand. The potentials have no explicit long-range electrostatics. PET-MAD's energies favour large dipoles more than r²SCAN's do, so it probably exaggerates differences between layers. The slab's free faces can set its gap. The melt's height is fixed by an assumed volume for each oxide, which the added thickness mostly repeats.", "note": "This is one small glass. Its step scatters from glass to glass by 0.6 to 1.2 V, depending on the layer, so only the mean of many is a prediction. A state's shares are as the DFT code divides it among the atoms, and another division would give other shares.", "zero_of_the_shifts": "The blank only adds HfO₂ to HfO₂, which should shift nothing, yet its vacuum step lies 0.41 ± 0.05 V from that of the stack with no layer, for an unknown cause. So the zero of these shifts is unsure by about that much, and those from the blank were mostly more negative than the measured ones.", "threshold_shift_of_all_cells_V": {"mean": -1.905, "standard_error": 0.092, "cells": 128, "mean_from_the_stack_with_no_layer": -1.495}, "r2SCAN": {"vacuum_step_hafnia_less_silica_eV": 2.066, "slab_gap_eV": 2.04, "highest_filled_state_shares": {"O": 0.91, "Si": 0.0, "Hf": 0.01, "Ba": 0.08}, "lowest_empty_state_shares": {"O": 0.68, "Si": 0.26, "Hf": 0.0, "Ba": 0.06}, "threshold_shift_V": -3.504, "largest_force_left_eV_per_angstrom": 0.06, "dopants": {"Ba": {"effective_coordination_number": 4.48, "oxygen_bond_angstrom": 2.62, "share_of_its_oxygens_on_Si": 0.54, "share_of_its_oxygens_on_Hf": 0.37}}, "Si_O_Si_bridges": 43, "oxygens_on_one_Si": 10, "O_O_bonds": 0}, "structure_from_the_learned_potentials": {"cell_angstrom": [10.5, 10.5, 31.0], "elements": "O Si Si O O Si Si O O Si O O O O O O Si Si O O O O O Si O O O O O Si O O Si Si Si O O O O O Si O Si O O Si O Si O O O O O O Si Si Si O Si O Si O O O O O Si Si Si O O O O O Hf O O O O O Hf O Hf O Hf O O O O Hf O O O O O Hf O Hf Hf O Hf O O Hf Hf O O O O Hf O O Hf O O Hf Hf O Hf Hf O Hf Hf O O O Hf O O O O Hf O Hf O O Hf Hf O O O O O O Ba Ba O O O O O O Ba Ba O Ba O O Ba O O Ba Ba O Ba Ba Ba Ba", "tags": "100010010110110111110011000011111010011100101100100110011100101100100111222212212121221211222221122221211212112212211212111111212112211222111111111111111111111111111111", "positions_angstrom": [[0.611, 3.108, 10.747], [0.858, 0.258, 6.443], [0.683, 7.931, 6.095], [0.767, 7.976, 7.725], [6.332, 10.066, 14.76], [5.648, 7.048, 6.35], [1.409, 3.101, 6.508], [4.879, 5.662, 12.924], [6.904, 7.275, 5.297], [4.652, 2.941, 9.748], [0.542, 7.709, 12.073], [8.52, 2.298, 7.97], [5.05, 3.778, 11.071], [5.795, 8.499, 11.752], [2.857, 6.079, 7.815], [1.931, 6.932, 14.32], [9.716, 4.616, 14.443], [6.964, 1.181, 11.909], [9.572, 5.391, 10.942], [2.041, 8.55, 9.873], [10.346, 3.455, 6.25], [1.143, 9.414, 5.561], [1.78, 10.059, 12.086], [1.093, 8.933, 11.208], [4.306, 6.373, 5.694], [8.108, 4.556, 6.749], [7.948, 8.412, 7.382], [8.141, 2.042, 5.497], [7.784, 10.253, 11.593], [7.313, 2.424, 9.152], [6.925, 5.632, 11.244], [2.236, 4.781, 9.907], [5.304, 5.382, 11.437], [8.178, 8.204, 5.761], [7.088, 8.917, 10.966], [1.36, 10.481, 7.966], [1.685, 6.778, 5.567], [3.152, 2.248, 10.063], [6.56, 9.353, 9.415], [9.891, 6.203, 13.88], [8.206, 0.493, 6.051], [6.148, 6.028, 7.498], [7.597, 0.573, 14.791], [6.993, 0.261, 7.146], [9.713, 3.716, 12.949], [0.884, 6.586, 13.219], [1.627, 2.932, 8.095], [8.802, 3.104, 6.574], [10.423, 9.518, 10.101], [5.395, 8.51, 7.079], [6.852, 3.969, 9.0], [7.778, 2.071, 10.677], [4.48, 6.156, 10.169], [9.749, 0.4, 6.565], [2.838, 5.842, 6.221], [1.872, 3.226, 9.665], [8.25, 6.229, 10.558], [8.431, 4.52, 15.364], [6.639, 9.308, 7.814], [1.596, 1.596, 5.875], [0.03, 4.36, 11.695], [2.412, 4.269, 5.935], [8.282, 7.799, 10.955], [9.073, 10.365, 14.623], [9.667, 7.594, 5.572], [8.064, 9.692, 5.056], [3.526, 5.381, 9.108], [0.899, 9.18, 8.816], [7.376, 5.182, 8.066], [8.293, 6.144, 8.945], [5.405, 1.124, 11.804], [4.274, 4.023, 8.576], [4.645, 6.526, 24.133], [4.315, 8.275, 25.943], [3.166, 10.025, 25.518], [7.124, 4.776, 25.897], [8.562, 4.729, 21.93], [9.568, 8.278, 25.941], [7.167, 10.029, 23.938], [8.546, 1.3, 22.188], [0.503, 1.276, 24.411], [10.083, 8.304, 18.387], [5.76, 4.775, 24.419], [6.084, 9.848, 20.326], [3.17, 3.025, 25.515], [1.872, 4.781, 25.894], [4.934, 0.951, 18.462], [7.172, 6.52, 23.936], [6.088, 3.04, 20.217], [7.437, 10.03, 21.819], [4.643, 3.026, 24.124], [4.641, 10.028, 24.133], [9.894, 6.529, 24.128], [1.87, 1.276, 25.884], [9.567, 4.781, 25.944], [2.159, 9.994, 21.821], [3.316, 8.247, 22.217], [8.423, 6.526, 25.521], [5.758, 1.278, 24.422], [9.565, 1.271, 25.939], [8.421, 3.027, 25.526], [0.827, 2.888, 20.261], [1.917, 3.03, 23.931], [2.223, 3.03, 21.738], [4.768, 4.753, 20.279], [7.173, 3.026, 23.939], [0.784, 1.269, 22.34], [9.893, 3.03, 24.135], [0.77, 8.312, 22.2], [9.983, 1.296, 20.798], [9.887, 10.026, 24.123], [7.126, 8.275, 25.889], [10.049, 4.75, 20.418], [1.917, 10.023, 23.93], [1.922, 6.525, 23.931], [7.389, 3.055, 21.771], [7.451, 6.496, 21.798], [4.312, 1.28, 25.943], [4.746, 8.248, 20.801], [3.169, 6.525, 25.519], [3.574, 2.967, 20.127], [4.808, 1.29, 20.453], [2.158, 6.516, 21.812], [4.827, 4.92, 18.307], [0.794, 4.761, 22.211], [8.814, 6.51, 20.225], [0.508, 4.78, 24.416], [3.299, 4.798, 21.83], [1.874, 8.278, 25.888], [6.093, 6.623, 20.277], [3.522, 6.705, 20.15], [8.421, 10.025, 25.52], [7.123, 1.28, 25.898], [10.004, 8.299, 20.357], [10.108, 4.859, 18.414], [4.314, 4.771, 25.938], [0.507, 8.279, 24.413], [5.755, 8.277, 24.419], [8.522, 8.312, 21.905], [6.037, 8.252, 22.354], [6.038, 4.777, 22.207], [6.024, 1.266, 22.2], [8.82, 2.901, 20.145], [0.826, 10.18, 20.274], [2.039, 6.622, 18.015], [10.099, 1.03, 12.61], [0.854, 6.547, 20.28], [2.267, 9.051, 16.61], [0.555, 4.072, 15.146], [3.543, 9.851, 20.237], [8.78, 10.203, 20.162], [1.264, 5.194, 12.363], [5.36, 2.793, 16.961], [4.112, 10.055, 10.443], [7.606, 1.457, 16.158], [2.399, 0.375, 18.137], [5.723, 1.837, 9.126], [7.544, 7.792, 16.453], [6.811, 7.418, 14.147], [3.401, 1.973, 15.511], [7.552, 1.585, 13.378], [3.654, 10.146, 14.664], [9.766, 2.902, 17.087], [3.278, 1.242, 21.927], [7.605, 5.951, 17.98], [10.278, 8.412, 15.924], [7.181, 9.874, 17.913], [3.042, 4.158, 14.255]]}, "structure_after_r2SCAN": {"cell_angstrom": [10.5, 10.5, 31.0], "elements": "O Si Si O O Si Si O O Si O O O O O O Si Si O O O O O Si O O O O O Si O O Si Si Si O O O O O Si O Si O O Si O Si O O O O O O Si Si Si O Si O Si O O O O O Si Si Si O O O O O Hf O O O O O Hf O Hf O Hf O O O O Hf O O O O O Hf O Hf Hf O Hf O O Hf Hf O O O O Hf O O Hf O O Hf Hf O Hf Hf O Hf Hf O O O Hf O O O O Hf O Hf O O Hf Hf O O O O O O Ba Ba O O O O O O Ba Ba O Ba O O Ba O O Ba Ba O Ba Ba Ba Ba", "tags": "100010010110110111110011000011111010011100101100100110011100101100100111222212212121221211222221122221211212112212211212111111212112211222111111111111111111111111111111", "positions_angstrom": [[0.601, 3.113, 10.641], [0.858, 0.258, 6.443], [0.683, 7.931, 6.095], [0.767, 7.976, 7.725], [6.642, 10.034, 14.696], [5.648, 7.048, 6.35], [1.409, 3.101, 6.508], [4.98, 5.704, 12.885], [6.904, 7.275, 5.297], [4.684, 2.951, 9.738], [0.689, 7.628, 12.087], [8.52, 2.298, 7.97], [5.081, 3.804, 11.042], [5.855, 8.531, 11.751], [2.857, 6.079, 7.815], [1.99, 6.706, 14.334], [9.735, 4.421, 14.313], [7.094, 1.187, 11.883], [9.671, 5.462, 10.814], [2.078, 8.536, 9.823], [10.346, 3.455, 6.25], [1.143, 9.414, 5.561], [1.884, 10.014, 12.026], [1.165, 8.867, 11.203], [4.306, 6.373, 5.694], [8.108, 4.556, 6.749], [7.948, 8.412, 7.382], [8.141, 2.042, 5.497], [7.868, 10.27, 11.484], [7.328, 2.433, 9.155], [6.993, 5.626, 11.158], [2.291, 4.783, 9.894], [5.375, 5.406, 11.405], [8.178, 8.204, 5.761], [7.136, 8.935, 10.945], [1.36, 10.481, 7.966], [1.685, 6.778, 5.567], [3.183, 2.256, 10.055], [6.557, 9.349, 9.399], [9.961, 6.046, 13.815], [8.206, 0.493, 6.051], [6.148, 6.028, 7.498], [7.963, 0.444, 14.623], [6.993, 0.261, 7.146], [9.58, 3.715, 12.737], [0.951, 6.434, 13.202], [1.627, 2.932, 8.095], [8.802, 3.104, 6.574], [10.461, 9.48, 10.126], [5.395, 8.51, 7.079], [6.852, 3.969, 9.0], [7.847, 2.099, 10.641], [4.543, 6.17, 10.123], [9.749, 0.4, 6.565], [2.838, 5.842, 6.221], [1.907, 3.238, 9.652], [8.311, 6.255, 10.496], [8.502, 4.37, 15.293], [6.639, 9.308, 7.814], [1.596, 1.596, 5.875], [0.024, 4.363, 11.6], [2.412, 4.269, 5.935], [8.326, 7.819, 10.884], [9.308, 10.13, 14.177], [9.667, 7.594, 5.572], [8.064, 9.692, 5.056], [3.57, 5.385, 9.095], [0.899, 9.18, 8.816], [7.376, 5.182, 8.066], [8.322, 6.157, 8.879], [5.525, 1.153, 11.805], [4.296, 4.018, 8.547], [5.356, 6.448, 23.764], [5.026, 8.197, 25.574], [3.877, 9.948, 25.149], [7.834, 4.698, 25.528], [9.255, 4.657, 21.577], [10.279, 8.201, 25.572], [7.877, 9.951, 23.569], [9.247, 1.228, 21.834], [1.213, 1.198, 24.042], [10.872, 8.177, 18.097], [6.47, 4.697, 24.05], [6.719, 9.819, 20.023], [3.88, 2.947, 25.146], [2.582, 4.703, 25.525], [5.593, 0.913, 18.1], [7.883, 6.442, 23.567], [6.778, 2.959, 19.842], [8.12, 9.966, 21.481], [5.353, 2.948, 23.756], [5.352, 9.95, 23.764], [10.604, 6.451, 23.759], [2.581, 1.198, 25.515], [10.278, 4.703, 25.575], [2.854, 9.917, 21.451], [4.013, 8.169, 21.865], [9.133, 6.448, 25.152], [6.468, 1.2, 24.053], [10.276, 1.194, 25.57], [9.132, 2.949, 25.157], [1.518, 2.762, 19.842], [2.628, 2.952, 23.562], [2.903, 2.947, 21.361], [5.456, 4.687, 19.944], [7.883, 2.948, 23.57], [1.5, 1.208, 21.963], [10.604, 2.952, 23.766], [1.472, 8.243, 21.821], [10.67, 1.209, 20.455], [10.598, 9.948, 23.754], [7.837, 8.198, 25.52], [10.731, 4.708, 20.102], [2.628, 9.945, 23.561], [2.632, 6.447, 23.562], [8.081, 2.982, 21.412], [8.124, 6.438, 21.448], [5.022, 1.202, 25.574], [5.409, 8.174, 20.446], [3.88, 6.447, 25.15], [4.25, 2.912, 19.739], [5.511, 1.234, 20.11], [2.872, 6.428, 21.462], [5.607, 4.88, 17.965], [1.496, 4.648, 21.821], [9.499, 6.447, 19.892], [1.219, 4.702, 24.047], [3.998, 4.712, 21.481], [2.585, 8.2, 25.519], [6.773, 6.578, 19.916], [4.193, 6.617, 19.785], [9.131, 9.947, 25.151], [7.834, 1.202, 25.529], [10.691, 8.236, 20.076], [10.809, 4.805, 18.067], [5.024, 4.694, 25.569], [1.217, 8.202, 24.044], [6.466, 8.199, 24.05], [9.217, 8.251, 21.572], [6.738, 8.175, 21.979], [6.732, 4.706, 21.807], [6.731, 1.218, 21.835], [9.504, 2.832, 19.773], [1.488, 10.114, 19.927], [2.544, 6.749, 17.719], [10.328, 1.104, 12.546], [1.523, 6.459, 19.968], [2.696, 9.37, 16.152], [0.596, 3.708, 14.79], [4.187, 9.743, 19.835], [9.442, 10.119, 19.802], [1.307, 5.089, 12.285], [6.056, 2.826, 16.624], [4.15, 10.046, 10.535], [8.268, 1.282, 15.968], [3.046, 0.612, 17.876], [5.746, 1.842, 9.115], [8.14, 7.789, 16.218], [7.198, 7.43, 14.116], [3.805, 2.125, 15.412], [7.755, 1.564, 13.313], [4.06, 10.361, 14.406], [10.322, 2.722, 17.106], [3.982, 1.164, 21.528], [8.229, 5.876, 17.703], [10.793, 8.525, 15.703], [7.699, 9.813, 17.688], [3.21, 4.188, 14.274]]}, "run_times": ["melt and quench of 2 cells with the learned potential PET-MAD, 64 runs (168 atoms): 2,013 to 5,289 s each on 4 vCPUs (AMD EPYC, Intel Xeon).", "r²SCAN relaxation, 127 runs (168 atoms): 137 to 1,746 s each on 16 vCPUs (AMD EPYC, Intel Xeon).", "HSE06 single point, 4 runs (168 atoms): 495 to 1,125 s each on 16 vCPUs (AMD EPYC, Intel Xeon).", "r²SCAN relaxation (168 atoms): 643 s on 16 vCPUs (AMD EPYC)."]}